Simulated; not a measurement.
{"formula": "NbNiZn", "space_group": "Pmma", "property": "Bader charges", "method": {"name": "r²SCAN, with Bader's analysis of the density", "program": "our DFT code", "known_error": "In our tests on over 100 crystals, our DFT code's and VASP's mean charges of an element differed by 0.01 e in the median, and by about 0.3 e at most, in perchlorates, where our DFT code's match a calculation with all the electrons."}, "notes": ["A Bader charge is not an oxidation state: in a salt it's usually smaller, and in an alloy it also counts how the atoms share the space.", "Our own script averages the atoms' charges, and gives any maximum of the density on a bond between two like atoms of a non-metal or metalloid to those atoms.", "Electrons between the atoms, as in an electride, count as an atom's unless the density has a maximum there."], "structure": {"cell": {"a": 4.222, "b": 2.687, "c": 7.359}, "sites": [["Nb", "2e", 0.25, 0, 0.2167], ["Ni", "2f", 0.25, 0.5, 0.9105], ["Zn", "2f", 0.25, 0.5, 0.581]], "relaxed_in": "r²SCAN", "starting_structure": "a calculated one from the Alexandria database"}, "values": {"mean_charges_e": {"Nb": 0.94, "Ni": -0.66, "Zn": -0.28}, "mean_basin_volumes_Å3": {"Nb": 14.2, "Ni": 13.0, "Zn": 14.4}}, "ground_state": {"method": "r²SCAN", "program": "our DFT code", "energy_above_hull_meV_per_atom": 46, "magnetic_order": "none"}, "run_times": {"this_property": ["Our DFT code, r²SCAN single point with Bader charges (6 atoms, 1,040 k-points): 52 s on 4 vCPUs (Intel Xeon)."]}}